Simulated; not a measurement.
{"material": "amorphous C₆₄H₃₆ at 2.627 g/cm³", "nominal_atomic_percent": {"C": 64.0, "H": 36.0}, "how_its_cells_were_made": "Learned potentials (NEPs) cooled 6 melts of about 133 atoms (starting temperature 4000 K) at 8.8 to 140 K/ps, at the stated density. Of several coolings of each, the amorphous one of lowest energy was annealed by the learned potential PET-MAD. The amorphous ones were 6 from NEP89. VASP, in r²SCAN+rVV10 without spin, then relaxed each glass's atoms at 0 K. Springs hindered gas molecules from forming while it was hot. The density is an input. So fast a quench leaves far more dangling bonds than a real film has, and the composition may really crystallise or unmix.", "cell": "Number 1 of 6. One cell's values scatter about the glass's.", "atoms_in_the_cell": {"C": 85, "H": 48}, "structure": {"method": "A learned potential's quench, last relaxed in r²SCAN+rVV10 by our DFT code.", "cubic_cell_side_angstrom": 8.776, "positions_angstrom": {"C": [[8.72, 0.09, 5.98], [6.46, 1.19, 0.1], [1.27, 8.18, 6.12], [4.7, 4.79, 1.04], [8.59, 4.31, 0.05], [0.54, 3.96, 7.59], [3.55, 6.96, 6.48], [0.05, 1.28, 6.84], [8.31, 3.56, 6.51], [1.43, 2.84, 8.13], [5.62, 2.52, 5.85], [1.02, 1.51, 7.71], [3.03, 1.75, 2.47], [4.93, 0.31, 6.72], [4.37, 3.57, 1.74], [7.12, 4.51, 6.29], [4.62, 1.76, 6.65], [2.78, 6.08, 1.79], [3.43, 7.87, 0.17], [8.25, 2.87, 4.24], [1.67, 3.02, 0.87], [2.75, 7.64, 1.47], [8.32, 0.37, 4.54], [6.8, 1.71, 5.82], [2.36, 5.61, 8.16], [3.89, 1.79, 0.26], [7.48, 8.31, 6.6], [5.51, 6.06, 7.87], [4.97, 6.75, 2.58], [3.18, 2.67, 1.31], [6.31, 0.26, 6.08], [7.52, 4.28, 2.58], [1.83, 5.52, 0.77], [4.64, 4.77, 5.82], [3.23, 4.05, 5.77], [0.25, 4.75, 2.37], [2.14, 0.66, 4.24], [4.22, 5.85, 1.8], [7.53, 1.64, 4.53], [4.38, 2.56, 7.85], [2.43, 5.7, 3.14], [0.68, 8.67, 0.58], [0.16, 7.55, 8.32], [5.14, 3.69, 7.78], [6.52, 6.86, 8.37], [1.46, 7.88, 7.54], [3.41, 3.01, 4.65], [2.05, 5.04, 5.79], [2.76, 6.27, 5.44], [5.24, 1.45, 0.93], [0.95, 4.69, 4.83], [5.57, 2.62, 1.86], [7.22, 3.92, 3.96], [6.04, 8.37, 4.83], [7.58, 3.26, 0.34], [0.93, 4.35, 1.09], [2.47, 2.09, 3.83], [7.28, 5.06, 4.91], [3.89, 8.31, 5.87], [4.25, 7.16, 3.72], [7.2, 2.31, 8.26], [0.37, 3.38, 5.28], [2.74, 7.04, 7.81], [1.45, 8.09, 1.63], [4.43, 2.11, 5.17], [8.61, 5.71, 4.86], [3.13, 6.38, 4.13], [0.82, 7.86, 2.9], [7.23, 8.17, 4.04], [2.45, 0.25, 5.64], [5.71, 3.88, 6.42], [6.84, 6.6, 1.0], [6.11, 7.29, 2.06], [5.15, 4.86, 8.58], [7.06, 3.12, 1.71], [7.73, 2.23, 6.87], [4.86, 6.12, 6.55], [6.78, 8.45, 2.63], [1.66, 0.41, 8.32], [4.75, 8.02, 4.67], [1.39, 4.68, 3.4], [3.12, 0.53, 8.56], [7.58, 7.57, 7.71], [0.74, 0.38, 3.65], [1.36, 5.15, 7.14]], "H": [[8.62, 7.47, 2.71], [0.22, 6.6, 8.76], [6.33, 0.38, 8.21], [3.95, 1.21, 2.67], [0.08, 5.81, 2.22], [7.59, 2.23, 2.1], [4.97, 8.66, 7.69], [6.51, 5.78, 4.64], [5.06, 0.53, 1.45], [6.22, 3.52, 3.99], [5.51, 2.26, 2.89], [1.37, 7.17, 3.49], [1.15, 2.68, 5.54], [7.15, 0.79, 0.82], [4.57, 1.25, 4.55], [2.46, 1.15, 6.23], [3.39, 8.02, 2.28], [4.15, 3.93, 2.72], [3.21, 4.96, 8.06], [1.09, 2.25, 1.38], [2.36, 0.99, 2.09], [8.73, 0.62, 0.92], [2.42, 2.91, 7.7], [8.1, 5.27, 8.73], [7.21, 5.33, 6.98], [1.51, 2.52, 3.7], [1.28, 7.28, 5.51], [5.56, 6.64, 5.91], [4.88, 4.97, 4.78], [6.9, 5.14, 2.41], [4.47, 7.65, 0.27], [7.53, 7.16, 4.1], [8.72, 6.28, 3.97], [2.79, 0.03, 3.66], [3.91, 3.6, 3.91], [0.56, 1.13, 2.89], [0.02, 2.71, 3.32], [1.12, 6.3, 0.88], [7.88, 6.8, 1.19], [3.34, 0.56, 7.53], [1.92, 3.79, 3.14], [6.13, 0.53, 2.69], [8.63, 6.41, 5.68], [6.68, 5.55, 1.08], [0.62, 5.92, 7.02], [7.62, 8.72, 2.03], [6.77, 1.56, 3.78], [3.15, 3.49, 6.67]]}}, "density": {"method": "It's an input.", "g_per_cm3": 2.63}, "pressure": {"method": "The static pressure at that density, in r²SCAN+rVV10 by our DFT code.", "known_error": "It was within 1.5 GPa of VASP's in 19 films. It depends on the quench, and isn't a prediction of a deposited film's stress.", "caution": "Some of these results are doubtful; see the notes after them.", "gpa": 31.2, "notes_on_the_results": {"caution": ["At this density the quenched network is strongly compressed, so the values below aren't those of a film that is free of stress."]}}, "thermal_conductivity": {"method": "Calculated by the harmonic theory of Allen and Feldman, in r²SCAN+rVV10 without spin, by our plane-wave PAW DFT code. That relaxed the cell's atoms again at its volume, to 0.003 eV/Å, and found its force constants by perturbation theory, at 500 eV and the k-point (¼, ¼, ¼). They were interpolated to 4×4×4 wavevectors. The long-ranged forces of the Born charges are left out in this cell, where the filled and empty levels at that k-point, which may be a defect's, lie within 0.5 eV, and the levels there are smeared by 0.05 eV. A mode's diffusivity sums its couplings to the others by the heat flux, and we gave that sum's delta function a Gaussian's standard deviation of 2.9 meV, which is four spacings of the lower half of the modes. The modes have Bose–Einstein statistics, and the structure is frozen at every temperature. Anharmonicity, the long free paths of sound waves, any electrons' heat and a film's interfaces are left out.", "known_error": "It failed its check, and can read far too low. For 17 films of silicon nitride, silicon and carbon at room temperature, it gave a median 0.7 of the measured value, and 0.4 to 1.0 for eight in ten. It told them apart no better than one constant does. Hydrogenated silicon came out at a third of the measured value, and a bulk diamond-like carbon at under a tenth. Three carbon films read 0.8 to 1.5 at room temperature, and 0.4 to 0.9 at 100 K.", "cautions": ["Some of these results are doubtful; see the notes after them."], "at_300_k_w_per_m_k": 1.68, "along_x_y_and_z_at_300_k_w_per_m_k": [1.76, 1.44, 1.84], "by_temperature_w_per_m_k": {"100 K": 0.403, "150 K": 0.75, "200 K": 1.09, "250 K": 1.41, "300 K": 1.68, "400 K": 2.12, "500 K": 2.42, "600 K": 2.64}, "notes_on_the_results": {"cautions": ["In this cell, halving or doubling the Gaussian changes the value at 100 K by 33%."]}}, "run_times": ["r²SCAN+rVV10 relaxation, perturbation theory and Allen–Feldman sums in our DFT code (133 atoms): 426 s on 16 vCPUs (AMD EPYC)."]}